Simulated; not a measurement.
{"formula": "AgSbS3", "space_group": "R-3", "property": "relaxed structure and formation energy", "method": {"name": "r²SCAN+rVV10", "program": "dft", "known_error": "On layered crystals in our tests, it missed measured formation enthalpies by 0.08 eV per atom and volumes by 1.9% on average. Its competing phases and elements may have used one too. Put on one zero, their energies agreed within 0.13 meV per atom in nine of ten, but about one magnetic run in fifty ended in another state."}, "notes": ["A learned potential took the relaxation's first steps, and DFT finished it. No distortion of lower symmetry was looked for, except any that an order of spins or orbitals brings, so the crystal may be unstable against one.", "The values with spin–orbit coupling rest on a further run, with no atom moved. All the others leave it out.", "The hull is built from a list of measured and predicted phases of these elements, in the same method. Most of those were relaxed by a learned potential and then loosely by DFT, which in a few left the potential's cell as it was.", "In our tests the cohesive energies of 22 transition metals missed by 0.4 eV per atom on average, and a compound carries its elements' errors in proportion.", "The formation energy is relative to fcc Ag, rhombohedral Sb and orthorhombic S₈.", "r²SCAN+rVV10 puts Cu's and Ag's filled d levels too high, so such a compound's gap is typically 0.6 to 1.1 eV too narrow, and can close."], "caution": "Some of these results are doubtful; see the notes after them.", "values": {"formation_energy_eV_per_atom": -0.176, "energy_above_hull_meV_per_atom": 37, "cohesive_energy_eV_per_atom": 3.21, "band_gap_eV": 0.5, "gap_is_direct": false, "least_direct_gap_eV": 0.56, "density_g_per_cm3": 4.95, "volume_Å3_per_atom": 21.86, "magnetic_order": "none", "formation_energy_with_spin_orbit_eV_per_atom": -0.17, "band_gap_with_spin_orbit_eV": 0.49, "least_direct_gap_with_spin_orbit_eV": 0.53, "dimensions_of_bonding": 2, "is_polar": false, "nearest_neighbours_Å": {"Ag–S": 2.43, "Sb–S": 2.53}, "neighbours": {"Ag": "3 S at 2.43 Å and 1 Ag at 3.04 Å [AgS₃ trigonal plane]", "Sb": "6 S (3 at 2.53 and 3 at 2.54 Å) [SbS₆ octahedron, angles 85 to 100°]", "S": "1 Ag at 2.43 Å and 2 Sb at 2.53 and 2.54 Å"}, "shortest_distances_of_other_pairs_Å": {"Sb–Sb": 3.74}, "lowest_mixture_of_other_formulas": [{"formula": "AgS2", "space_group": "Pa-3", "share_of_atoms": 0.4, "formation_energy_eV_per_atom": -0.093, "structure_is_by_analogy": true}, {"formula": "Sb2S3", "space_group": "Pnma", "share_of_atoms": 0.333, "formation_energy_eV_per_atom": -0.319, "structure_is_from": "the Materials Project"}, {"formula": "AgSbS2", "space_group": "C2/c", "share_of_atoms": 0.267, "formation_energy_eV_per_atom": -0.26, "structure_is_from": "the Materials Project"}], "energy_above_that_mixture_meV_per_atom": 37}, "structure": {"cell": {"a": 6.477, "c": 18.053}, "sites": [["Ag", "6c", 0, 0, 0.0841], ["Sb", "6c", 0, 0, 0.3351], ["S", "18f", 0.0049, 0.3783, 0.9164]], "relaxed_in": "r²SCAN+rVV10", "before_relaxation": {"source": "a calculated one from the Alexandria database", "space_group": "R-3", "cell": {"a": 6.532, "c": 19.758}, "sites": [["Ag", "6c", 0, 0, 0.0769], ["Sb", "6c", 0, 0, 0.334], ["S", "18f", 0.0022, 0.3768, 0.9224]]}}, "notes_on_the_results": {"notes": ["With a gap as narrow as this crystal's, r²SCAN+rVV10 can put the wrong valley lowest, as it does in Ge.", "Through its 3 S, Ag shares corners with 6 Sb. Through its 6 S, Sb shares edges with 3 Sb, and corners with 6 Ag.", "The strongest bonds, judged by their lengths, form layers, and the shortest contact between those is Ag–S at 3.60 Å.", "Another structure of this formula, one built by analogy in space group C2/m, lies 111 meV per atom above the crystal.", "No moments survive from a start with parallel spins.", "The band gap is indirect, from a point near k = (0.07, −0.03, 0.65) to Γ. At their nearest, the two edges' k-points lie 0.23 Å⁻¹ apart. The least direct gap lies at Γ. Here k is in the reciprocal axes of the conventional cell."]}, "run_times": {"relaxation_and_ground_state": ["The learned potential PET-MAD, first guess at the structure, which DFT may not use (10 atoms): 16 s on 4 vCPUs (AMD EPYC).", "r²SCAN+rVV10 single point, 3 runs (10 atoms): from 7 s (4×4×4 k-mesh) to 12 s (200 k-points) on 4 vCPUs, summing to 29 s.", "r²SCAN+rVV10 relaxation, 2 runs (10 atoms): 8 s (200 k-points, 2 steps) and 9 s (98 k-points, 8 steps) on 16 vCPUs (AMD EPYC).", "r²SCAN+rVV10 single point with band energies (10 atoms, 100 k-points, bands at 112 k-points): 8 s on 16 vCPUs (AMD EPYC).", "r²SCAN+rVV10 single point with band energies, 3 runs (10 atoms, 100 k-points): from 9 s to 21 s (both of those: bands at 15 k-points) on 4 vCPUs (AMD EPYC), summing to 40 s.", "r²SCAN+rVV10+SOC single point with band energies (10 atoms, 4×4×4 k-mesh, bands at 8 k-points): 9 s on 16 vCPUs (AMD EPYC).", "Together these used 15 vCPU-minutes."]}}